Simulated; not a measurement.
{"formula": "AgCuZrSe3", "space_group": "P2_1/m", "property": "band gap", "method": {"name": "HSE06, without phonons or spin–orbit coupling, but for the values that name the coupling", "program": "dft", "known_error": "In our tests on nine compounds of Cu with an early transition metal, HSE06 was usually too wide, by 0.3 eV on average, and in two such oxides of Ag it was within 0.25."}, "notes": ["HSE06's band edges were sought on its k-mesh, at points where the ground state's bands lie at or near their edges, and where its own levels pointed to a narrower gap. So a place that symmetry doesn't fix is usually taken from those bands, and is only rough.", "Coordinates of k are in the reciprocal axes of the conventional cell."], "structure": {"cell": {"a": 7.7, "b": 3.835, "c": 9.183, "beta": 104.47}, "sites": [["Ag", "2e", 0.1505, 0.25, 0.1634], ["Cu", "2e", 0.4191, 0.25, 0.9057], ["Zr", "2e", 0.8058, 0.25, 0.3268], ["Se", "2e", 0.4192, 0.25, 0.647], ["Se", "2e", 0.751, 0.25, 0.0264], ["Se", "2e", 0.9247, 0.25, 0.6427]], "relaxed_in": "r²SCAN", "starting_structure": "a calculated one from the Open Quantum Materials Database"}, "values": {"band_gap_eV": 0.88, "gap_type": "indirect", "valence_top_at": "zone-boundary point k = (0.5, 0, −0.5)", "conduction_bottom_at": "zone-boundary point k = (0, 0, 0.5)", "least_direct_gap_eV": 1.07, "least_direct_gap_at": "near k = (0.07, 0, 0.46)", "band_gap_with_spin_orbit_eV": 0.88}, "ground_state": {"method": "r²SCAN", "program": "dft", "energy_above_hull_meV_per_atom": 24, "band_gap_eV": 0.43, "magnetic_order": "none"}, "notes_on_the_results": {"notes": ["Spin–orbit coupling doesn't change the gap in r²SCAN on this structure, and so is taken not to change HSE06's."]}, "run_times": {"this_property": ["HSE06 single point with band energies (12 atoms, 70 k-points, bands at 6 k-points): 47 s on 16 vCPUs (AMD EPYC).", "HSE06 single point (12 atoms, 70 k-points): 36 s on 16 vCPUs (AMD EPYC).", "r²SCAN+SOC single point with band energies (12 atoms, 60 k-points, with a search for the band edges over many further k-points): 26 s on 16 vCPUs (AMD EPYC).", "Together these used 29 vCPU-minutes.", "Of these, the runs added for a study of the band edges with spin–orbit coupling (methods run: r²SCAN+SOC) used 6.9 vCPU-minutes.", "A calculation may also rest on runs that weren't added for it."]}}